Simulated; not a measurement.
{"formula": "Sr4InBi8", "space_group": "Pmm2", "property": "electric field gradients and quadrupole couplings", "method": {"name": "r²SCAN+rVV10", "program": "dft", "known_error": "In our tests on 74 crystals, 83 quadrupole couplings of various elements lay typically 10% from the measured ones, and within 25% four times in five, though small ones can be far off."}, "notes": ["The gradients are for atoms at rest. Vzz is the tensor's principal value of largest size. A coupling is the size of eQVzz/h, for the isotope's tabulated quadrupole moment Q (Stone, IAEA, INDC(NDS)-0833, 2021, and for Bi arXiv:2503.19488). A site's number counts its element's sites in the structure's order. The gradients are calculated with harder PAW data than usual, which can change the gradients at elements other than Bi by about a tenth.", "Spin–orbit coupling is left out, which can move the gradients at and beside In and Bi. In our tests it moved some heavy elements' by next to nothing, and Bi's in Bi₂Se₃ by over half."], "caution": "Some of these results are doubtful; see the notes after them.", "values": {"sites": {"Sr1": {"Vzz_1e21_V_per_m2": 1.91, "asymmetry": 0.76, "isotope": "87Sr", "quadrupole_coupling_size_MHz": 14.1, "highest_NQR_line_MHz": 2.24}, "Sr2": {"Vzz_1e21_V_per_m2": 2.41, "asymmetry": 0.02, "isotope": "87Sr", "quadrupole_coupling_size_MHz": 17.8, "highest_NQR_line_MHz": 2.97}, "Sr3": {"Vzz_1e21_V_per_m2": 0.94, "asymmetry": 0.7, "isotope": "87Sr", "quadrupole_coupling_size_MHz": 6.93, "highest_NQR_line_MHz": 1.11}, "Sr4": {"Vzz_1e21_V_per_m2": 2.3, "asymmetry": 0.31, "isotope": "87Sr", "quadrupole_coupling_size_MHz": 17.0, "highest_NQR_line_MHz": 2.8}, "In": {"Vzz_1e21_V_per_m2": -2.77, "asymmetry": 0.5, "isotope": "115In", "quadrupole_coupling_size_MHz": 51.8, "highest_NQR_line_MHz": 8.45}, "Bi1": {"Vzz_1e21_V_per_m2": -55.9, "asymmetry": 0.04, "Vzz_axis": "along c", "isotope": "209Bi", "quadrupole_coupling_size_MHz": 571, "highest_NQR_line_MHz": 95.1}, "Bi2": {"Vzz_1e21_V_per_m2": -63.0, "asymmetry": 0.83, "Vzz_axis": "along b", "isotope": "209Bi", "quadrupole_coupling_size_MHz": 643, "highest_NQR_line_MHz": 101}, "Bi3": {"Vzz_1e21_V_per_m2": -106, "asymmetry": 0.33, "Vzz_axis": "along b", "isotope": "209Bi", "quadrupole_coupling_size_MHz": 1078, "highest_NQR_line_MHz": 178}, "Bi4": {"Vzz_1e21_V_per_m2": -40.5, "asymmetry": 0.19, "Vzz_axis": "along c", "isotope": "209Bi", "quadrupole_coupling_size_MHz": 413, "highest_NQR_line_MHz": 68.6}, "Bi5": {"Vzz_1e21_V_per_m2": -112, "asymmetry": 0.92, "Vzz_axis": "along b", "isotope": "209Bi", "quadrupole_coupling_size_MHz": 1140, "highest_NQR_line_MHz": 176}, "Bi6": {"Vzz_1e21_V_per_m2": -40.5, "asymmetry": 0.72, "Vzz_axis": "along c", "isotope": "209Bi", "quadrupole_coupling_size_MHz": 413, "highest_NQR_line_MHz": 65.9}, "Bi7": {"Vzz_1e21_V_per_m2": -75.4, "asymmetry": 0.34, "Vzz_axis": "along b", "isotope": "209Bi", "quadrupole_coupling_size_MHz": 769, "highest_NQR_line_MHz": 127}, "Bi8": {"Vzz_1e21_V_per_m2": -56.3, "asymmetry": 0.0, "Vzz_axis": "along c", "isotope": "209Bi", "quadrupole_coupling_size_MHz": 575, "highest_NQR_line_MHz": 95.8}}}, "structure": {"cell": {"a": 4.584, "b": 4.988, "c": 19.161}, "sites": [["Sr", "1a", 0, 0, 0], ["Sr", "1b", 0, 0.5, 0.4603], ["Sr", "1c", 0.5, 0, 0.1851], ["Sr", "1d", 0.5, 0.5, 0.6811], ["In", "1a", 0, 0, 0.7551], ["Bi", "1a", 0, 0, 0.3292], ["Bi", "1a", 0, 0, 0.5999], ["Bi", "1b", 0, 0.5, 0.1544], ["Bi", "1b", 0, 0.5, 0.8556], ["Bi", "1c", 0.5, 0, 0.4801], ["Bi", "1c", 0.5, 0, 0.8589], ["Bi", "1d", 0.5, 0.5, 0.0395], ["Bi", "1d", 0.5, 0.5, 0.3142]], "relaxed_in": "r²SCAN+rVV10", "starting_structure": "a calculated one from the Alexandria database"}, "ground_state": {"method": "r²SCAN+rVV10", "program": "dft", "energy_above_hull_meV_per_atom": 77, "magnetic_order": "none"}, "notes_on_the_results": {"notes": ["By Löwdin's projections, Bi3's p orbital along the axis of Vzz holds 1.41 electrons, and the two across it 0.94 each on average; Bi5's p orbital along the axis of Vzz holds 1.44 electrons, and the two across it 0.94 each on average; Bi7's p orbital along the axis of Vzz holds 1.39 electrons, and the two across it 1.04 each on average. These counts move charge from anions to cations, so they compare only between sites with like neighbours, and to about 0.03 electron. In our tests such counts followed large changes of a gradient, but not always those of about 10%.", "At Sr1, Sr2, Sr3, Sr4 and In, a coarser mesh of k-points may change the gradient by up to a quarter, or by 0.04 × 10²¹ V/m² where it is small.", "Where the asymmetry is near 1, Vzz's sign and axis say little."]}, "run_times": {"this_property": ["r²SCAN+rVV10 single point with electric field gradients, 2 runs (13 atoms, 800 eV cutoff): 66 s (216 k-points) and 2.6 min (462 k-points) on 16 vCPUs (AMD EPYC).", "r²SCAN+rVV10 single point (13 atoms, 216 k-points): 36 s on 16 vCPUs (AMD EPYC).", "Together these used 69 vCPU-minutes."]}}